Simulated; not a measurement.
{"formula": "KMnBrCl2", "space_group": "P4/mmm", "property": "Bader charges", "method": {"name": "r²SCAN+U+rVV10 (U = 1.7 eV on Mn), with Bader's analysis of the density", "program": "our DFT code", "known_error": "In our tests on over 100 crystals, our DFT code's and VASP's mean charges of an element differed by 0.01 e in the median, and by about 0.3 e at most, in perchlorates, where our DFT code's match a calculation with all the electrons."}, "notes": ["A Bader charge is not an oxidation state: in a salt it's usually smaller, and in an alloy it also counts how the atoms share the space.", "Our own script averages the atoms' charges, and gives any maximum of the density on a bond between two like atoms of a non-metal or metalloid to those atoms.", "The remaining notes are on the crystal's structure and ground state.", "In our tests on five chlorides and bromides, the gap in r²SCAN with a U was up to 1.5 eV too narrow.", "r²SCAN+U+rVV10 can choose the wrong magnetic order, or give one to a crystal that really has none."], "structure": {"cell": {"a": 4.992, "c": 5.357}, "sites": [["K", "1a", 0, 0, 0], ["Mn", "1d", 0.5, 0.5, 0.5], ["Br", "1c", 0.5, 0.5, 0], ["Cl", "2e", 0, 0.5, 0.5]], "relaxed_in": "r²SCAN+U+rVV10 (U = 1.7 eV on Mn)", "starting_structure": "a calculated one from the Alexandria database"}, "values": {"mean_charges_e": {"K": 0.89, "Mn": 1.44, "Br": -0.75, "Cl": -0.79}, "mean_basin_volumes_Å3": {"K": 23.3, "Mn": 11.2, "Br": 36.6, "Cl": 31.2}}, "ground_state": {"method": "r²SCAN+U+rVV10", "program": "our DFT code", "energy_above_hull_meV_per_atom": 40, "magnetic_order": "antiferromagnetic"}, "run_times": {"this_property": ["Our DFT code, r²SCAN+U+rVV10 single point with Bader charges (10 atoms, 144 k-points, spin-polarised): 47 s on 4 vCPUs (Intel Xeon)."]}}